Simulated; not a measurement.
{"formula": "In3GaO6", "space_group": "R-3", "property": "Seebeck coefficient against doping and temperature", "of": {"carriers": "holes"}, "method": {"name": "Boltzmann equation at a constant relaxation time, on r²SCAN's bands with spin–orbit coupling", "program": "The DFT code and BoltzTraP2 26.3.1"}, "notes": ["BoltzTraP2 interpolated the bands from 219 k-points that symmetry leaves distinct, and misses further points near the edges by about 3 meV.", "Each mass is that of one parabolic band with as many holes and the same conductivity or Seebeck coefficient.", "The values without an axis are for grains of all orientations side by side.", "While one sign of carrier conducts, the coefficient depends on how the relaxation time changes with energy, and not on its length. The second set of values has scattering in proportion to the density of states, which in doped crystals missed measurements by more, nearly always falling short, and sometimes had the wrong sign.", "Doping only moves the Fermi level in the static crystal's bands, which is crude at 10²¹ per cm³. Phonon drag and polarons are left out, and whether the crystal can be so doped or so heated isn't calculated.", "The remaining notes are on the crystal's structure and ground state.", "The gap of an oxide of Zn, Cd, In or tetravalent Sn in r²SCAN is often half the real one."], "caution": "Some of these results are doubtful; see the notes after them.", "structure": {"cell": {"a": 8.94, "c": 10.578}, "sites": [["In", "18f", 0.0426, 0.2667, 0.2067], ["Ga", "3a", 0, 0, 0], ["Ga", "3b", 0, 0, 0.5], ["O", "18f", 0.0241, 0.2036, 0.4026], ["O", "18f", 0.0268, 0.185, 0.883]], "relaxed_in": "r²SCAN", "starting_structure": "a calculated one from the Alexandria database"}, "values": {"net_doping_per_cm3": [1e+18, 1e+19, 1e+20, 1e+21], "seebeck_coefficient_microvolt_per_K": {"300 K": [767, 569, 370, 168], "600 K": [815, 616, 418, 219], "900 K": [854, 656, 457, 259]}, "seebeck_coefficient_with_scattering_by_density_of_states_microvolt_per_K": {"300 K": [754, 555, 357, 157], "600 K": [795, 596, 398, 197], "900 K": [829, 631, 433, 234]}, "seebeck_coefficient_by_axis_microvolt_per_K": {"a": {"300 K": [772, 574, 375, 172], "600 K": [818, 619, 421, 221], "900 K": [857, 659, 460, 263]}, "c": {"300 K": [761, 562, 364, 162], "600 K": [810, 612, 413, 214], "900 K": [848, 650, 452, 254]}}, "conductivity_over_relaxation_time_1e18_per_ohm_m_s": {"300 K": [0.0089, 0.089, 0.88, 8.3], "600 K": [0.0057, 0.057, 0.56, 5.2], "900 K": [0.0038, 0.038, 0.38, 3.6]}, "conductivity_over_relaxation_time_by_axis_1e18_per_ohm_m_s": {"a": {"300 K": [0.0078, 0.078, 0.78, 7.4], "600 K": [0.0051, 0.051, 0.51, 4.8], "900 K": [0.0035, 0.035, 0.35, 3.3]}, "c": {"300 K": [0.011, 0.11, 1.1, 10], "600 K": [0.0067, 0.067, 0.67, 6.2], "900 K": [0.0044, 0.044, 0.44, 4.1]}}, "fermi_level_below_the_valence_band_top_eV": {"300 K": [-0.18, -0.12, -0.06, 0.01], "600 K": [-0.41, -0.29, -0.17, -0.05], "900 K": [-0.66, -0.48, -0.3, -0.12]}, "conductivity_mass_in_electron_masses": {"300 K": [3.2, 3.2, 3.2, 3.4], "600 K": [5.0, 5.0, 5.0, 5.4], "900 K": [7.4, 7.4, 7.4, 7.9]}, "seebeck_mass_in_electron_masses": {"300 K": [8.3, 8.3, 8.2, 7.2], "600 K": [6.0, 6.0, 6.0, 5.6], "900 K": [5.4, 5.4, 5.4, 5.3]}, "highest_power_factor_over_relaxation_time_1e10_W_per_m_K2_s": {"300 K": 24, "600 K": 25, "900 K": 24}, "doping_at_that_power_factor_per_cm3": {"300 K": 8e+20, "600 K": 1e+21, "900 K": 1e+21}, "seebeck_coefficient_at_that_power_factor_microvolt_per_K": {"300 K": 189, "600 K": 219, "900 K": 259}, "gap_of_these_bands_eV": 2.03}, "ground_state": {"method": "r²SCAN", "program": "dft", "energy_above_hull_meV_per_atom": 20, "magnetic_order": "none"}, "notes_on_the_results": {"notes": ["The bands have a gap of 2.03 eV, against a gap of 2.03 eV without spin–orbit coupling.", "Within 0.3 eV of their top, the valence bands have maxima at the zone-boundary point k = (0.5, 0.5, 0) (3 valleys), at Γ (one valley, shared by 2 bands, 0.08 eV lower), at the zone-boundary point k = (0.5, 0, 0.5) (3 valleys, 0.11 eV lower), at a point near k = (0, 0, 0.85) (2 valleys, 0.19 eV lower) and further off at other points. Here k is in the reciprocal axes of the conventional cell. Valleys with a barrier of under 15 meV between them count as one.", "The highest power factor is sought among the dopings of 10¹⁷ to 10²¹ per cm³ that give the coefficient the carriers' own sign, and leave the Fermi level within 0.5 eV of the gap. At 600 and 900 K it is still rising at one of those limits."], "on_the_method": {"known_error": "In our only tests with gaps over 1 eV in r²SCAN, on three oxides and TiCoSb, whose gaps reach 2.2 eV, it fell short of all 14 measured coefficients, typically by a third."}}, "run_times": {"this_property": ["r²SCAN+SOC single point with band energies, 3 runs (20 atoms, 54 k-points): from 17 s (bands at 35 k-points) to 64 s (bands at 197 k-points) on 16 vCPUs (AMD EPYC), summing to 98 s.", "BoltzTraP2, band interpolation and Boltzmann transport (20 atoms, 14 bands, 219 irreducible k-points): 7 s on 4 vCPUs (AMD EPYC).", "BoltzTraP2, band interpolation and search for valleys (20 atoms, 14 bands, 219 irreducible k-points): 4 s on 4 vCPUs (AMD EPYC).", "Together these used 27 vCPU-minutes."]}}